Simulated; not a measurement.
{"formula": "Y3Al5S12", "space_group": "Ia-3d", "property": "effective masses", "method": {"name": "r²SCAN without spin–orbit coupling or phonons, as the bare bands' conductivity masses, averaged over each edge's carriers at 300 K", "program": "The DFT code and BoltzTraP2 26.3.1", "known_error": "In our tests against HSE06 with spin–orbit coupling, r²SCAN's mean masses were 8% off for the electrons of 12 semiconductors and 13% off for the holes of nine, which were mostly too light."}, "notes": ["The distance to the next band is the least at one k-point, among the states within 0.1 eV of the edge.", "Spin–orbit coupling splits a degenerate valence top, and in our tests on nine cubic crystals made the holes' density-of-states mass 1.8 times lighter.", "The remaining notes are on the crystal's structure and ground state.", "The gap in r²SCAN is typically 20 to 30% too narrow, by our tests."], "structure": {"cell": {"a": 14.869}, "sites": [["Y", "24c", 0.125, 0, 0.25], ["Al", "16a", 0, 0, 0], ["Al", "24d", 0.375, 0, 0.25], ["S", "96h", 0.0284, 0.0572, 0.6492]], "relaxed_in": "r²SCAN", "starting_structure": "a calculated one from the Alexandria database"}, "values": {"electron_mass_mₑ": 0.68, "electron_density_of_states_mass_mₑ": 0.64, "effective_density_of_conduction_states_at_300_K_per_cm3": 1.3e+19, "conduction_bottom_at": "Γ", "distance_to_the_next_conduction_band_eV": 0.19, "hole_mass_mₑ": 2.3, "hole_density_of_states_mass_mₑ": 6.2, "effective_density_of_valence_states_at_300_K_per_cm3": 3.9e+20, "valence_top_at": "Γ", "distance_to_the_next_valence_band_eV": 0.0}, "ground_state": {"method": "r²SCAN", "program": "dft", "energy_above_hull_meV_per_atom": 0, "magnetic_order": "none"}, "notes_on_the_results": {"notes": ["Three bands meet at the valence top, to within 5 meV."]}, "run_times": {"this_property": ["r²SCAN single point with band energies, 7 runs (80 atoms, 2×2×2 k-mesh): from 17 s (bands at 1 k-point) to 14 min (bands at 320 k-points) on 16 vCPUs, summing to 29 min.", "BoltzTraP2, band interpolation and Boltzmann transport (80 atoms, 25 bands, 112 irreducible k-points): 7 s on 4 vCPUs (AMD EPYC).", "Together these used 7.6 vCPU-hours."]}}